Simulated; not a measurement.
{"material": "amorphous Hf₂Si₂O₅N₂", "defect": "Y in place of Hf", "method": "These results are calculated by density functional theory, in the hybrid HSE06 unless a key names another functional. The film is modelled by 6 periodic cells, with no surface, which were chosen from 12 for a low energy, a wide gap and few dangling bonds. First the learned potential PET-MAD-S 1.6 quenched them from the melt at about 70 K/ps, with springs to keep hot anions from pairing. r²SCAN then aged each by keeping whichever of over 100 local disturbances lowered it, and r²SCAN+rVV10 relaxed it to zero stress. Plain r²SCAN then relaxed its atoms once more. Each site is a random Hf atom of a cell. The film only relaxes about the defect, and isn't melted or annealed with it, so an impurity that was there during growth may be bonded otherwise. Our plane-wave PAW DFT code relaxed each charge at fixed volume and spin, first in r²SCAN (500 eV) from distorted starts and from the neighbouring charges' structures, and then in HSE06 (450 eV) from the best of those, at Γ. Spin–orbit coupling and zero-point motion are left out. Charged cells have Kumagai and Oba's correction, and vertical levels that of Gake et al., both in our own code, with the film's dielectric constants from perturbation theory in r²SCAN, at Γ in one to three of its cells.", "known_error": "In our tests, mostly on vacancies, H and main-group guests in oxides and nitrides, a site's thermodynamic level in HSE06 moved by 0.05 eV in VASP at the same structures (root mean square), by 0.2 in a cell four times as large, and by 0.2 with 60% more starts, which moved a mean of six sites by 0.1. Most hardly moved, and a few by 1 eV or more. Those starts moved HSE06's vertical levels by 0.4 eV, and formation energies in both HSE06 and r²SCAN by 0.2, apart from two sites in Si₃N₄. Where we compared them, HSE06's gaps of such cells lay from about 1.5 eV under measured ones (SiO₂ and AlN) to about 1 over (Nb₂O₅), so whether a level near an edge is in a real film's gap isn't settled.", "check_against_measurements": "We found no measured level of an identified defect in an amorphous nitride. In HSE06, eleven vertical levels in amorphous oxides were 0.9 eV from measured absorption, photoemission and detrapping energies (root mean square), which misses our bar of 0.6, though an absorption also has the attraction that these leave out. The error in a change was 1.2 eV, against 2.1 for predicting none. HSE06's thermodynamic levels in two silicate glasses failed against redox potentials in melts: under 80% of pairs were in order, and changes were worse than predicting none. A melt compensates each charge and these cells don't, and the errors follow the defect's charge, by about 1 eV for each unit.", "definitions": "A level is the Fermi level at which two relaxed charges are equal in energy, whatever barrier lies between them. A vertical level keeps the atoms of its first charge, and has no attraction between electron and hole. Each method's edges are its own highest filled and lowest empty levels of the same cell with nothing added. They can be tail states, and they and the film's own traps can lie on the miscoordinated atoms that a fast quench leaves. U is the level at which a charge gains an electron less that at which it loses one. It is given only at sites where every carrier is on or beside the defect, and the spin on the Y changes in both steps with no bond between anions made or broken, so its mean needn't be the difference of the mean levels. A carrier counts as spread if under about half of it lies in a sphere of 15 atoms' volume. So small a cell can't hold a shallow, hydrogen-like state. A state with no unpaired electron is spin-restricted. Each method has its own state of each charge, which is the lowest that it found, except that one with a spread carrier has to be 0.7 eV lower to count, and one with a carrier trapped elsewhere 0.5 eV. Charges that weren't tried can be lower, as the film itself can trap further carriers. A bond is any contact within 0.45 Å of the covalent radii's sum that no third atom bridges at over 80°. Formation energies have the Fermi level at the method's own valence edge, and exchange atoms with hcp Y and hcp Hf. They leave out what the glass itself gained, where undoing the defect shows a gain. If the Y held all the change, its formal valence would be the charge plus 4. An atom's spin or share is that in its Voronoi cell.", "charges_tried": ["0", "−1"], "site": "6 of 6", "place_angstrom": [6.09, 1.53, 8.98], "bonds_of_the_Hf_that_was_there_in_r2scan": "O at 2.03, N at 2.05, O at 2.05, O at 2.15, O at 2.15, N at 2.37 Å", "the_host_cells_atoms_by_number_of_bonds_in_r2scan": {"Hf": {"5": 5, "6": 11, "7": 4}, "N": {"3": 12, "4": 8}, "O": {"2": 18, "3": 31, "4": 1}, "Si": {"4": 18, "5": 2}}, "structure_before_relaxing_made_from_the_r2scan_host": {"lattice_angstrom": [[11.024, -0.077, -0.093], [-0.079, 11.324, 0.432], [-0.09, 0.417, 10.899]], "positions_angstrom": {"Hf1": [8.43, 10.49, 3.09], "Hf2": [1.58, 3.59, 2.9], "Hf3": [5.06, 10.51, 1.46], "Hf4": [4.3, 9.34, 9.01], "Hf5": [10.62, 0.95, 1.78], "Hf6": [9.83, 2.17, 5.11], "Hf7": [8.04, 10.81, 10.85], "Hf8": [10.64, 4.67, 10.72], "Hf9": [9.04, 4.27, 2.69], "Hf10": [8.97, 3.08, 8.25], "Hf11": [4.2, 6.08, 1.06], "Hf12": [1.22, 7.35, 8.74], "Hf13": [5.39, 2.86, 1.69], "Hf14": [4.66, 0.62, 5.71], "Hf15": [7.58, 7.58, 1.77], "Hf16": [5.88, 6.02, 4.32], "Hf17": [6.83, 9.03, 6.54], "Hf18": [0.62, 0.16, 7.28], "Hf19": [3.32, 4.26, 9.53], "N20": [4.47, 4.18, 0.36], "N21": [9.35, 8.42, 0.52], "N22": [6.38, 4.64, 5.89], "N23": [2.34, 3.89, 4.8], "N24": [6.11, 8.58, 8.34], "N25": [2.77, 8.55, 7.94], "N26": [10.35, 4.59, 8.78], "N27": [3.22, 1.87, 6.71], "N28": [10.28, 10.21, 2.36], "N29": [0.1, 7.03, 10.56], "N30": [4.55, 11.36, 8.29], "N31": [3.53, 11.46, 4.35], "N32": [8.59, 0.63, 0.89], "N33": [2.95, 11.33, 1.57], "N34": [6.99, 7.4, 5.27], "N35": [7.08, 9.57, 1.71], "N36": [0.62, 6.29, 7.1], "N37": [1.99, 0.59, 9.16], "N38": [8.11, 6.02, 3.23], "N39": [8.09, 1.12, 8.86], "O40": [8.86, 3.36, 10.31], "O41": [8.59, 8.53, 3.56], "O42": [5.82, 3.94, 3.45], "O43": [9.76, 11.42, 6.86], "O44": [5.31, 10.02, 5.45], "O45": [4.89, 7.45, 10.23], "O46": [0.99, 9.53, 0.45], "O47": [0.25, 1.16, 10.98], "O48": [2.34, 5.95, 9.48], "O49": [0.98, 5.07, 1.56], "O50": [7.14, -0.26, 6.49], "O51": [7.63, 3.17, 1.69], "O52": [4.08, 6.22, 5.09], "O53": [8.42, 1.95, 6.56], "O54": [4.57, 9.25, 2.95], "O55": [1.57, 3.82, 7.44], "O56": [10.68, 3.61, 3.78], "O57": [8.69, 10.21, 8.87], "O58": [9.91, 6.76, 5.06], "O59": [10.83, 1.75, 8.39], "O60": [9.41, 0.84, 3.57], "O61": [9.27, 7.57, 8.9], "O62": [6.63, 5.94, 8.47], "O63": [1.45, 6.4, 4.51], "O64": [0.75, 8.58, 5.9], "O65": [3.11, 8.83, 5.13], "O66": [4.48, 4.62, 7.97], "O67": [5.93, 1.95, 5.16], "O68": [1.47, 3.31, 10.19], "O69": [11.08, 9.4, 8.26], "O70": [7.42, 7.37, 10.6], "O71": [0.76, 1.85, 5.85], "O72": [6.83, 3.38, 8.17], "O73": [10.47, 2.99, 1.45], "O74": [3.44, 2.48, 2.37], "O75": [6.36, 2.54, 10.73], "O76": [8.83, 8.86, 6.69], "O77": [1.34, 1.47, 2.88], "O78": [6.04, 11.15, 10.55], "O79": [9.16, 5.91, 11.56], "O80": [8.17, 3.26, 4.29], "O81": [3.55, 10.05, 10.79], "O82": [10.08, 3.82, 6.45], "O83": [5.72, 6.71, 2.21], "O84": [4.07, 2.23, 9.29], "O85": [0.35, 7.68, 2.18], "O86": [5.6, 0.86, 1.91], "O87": [3.16, 5.25, 2.84], "O88": [2.58, 7.16, 0.89], "O89": [2.0, 10.73, 6.64], "Si90": [8.4, 0.37, 7.3], "Si91": [9.38, 7.33, 10.55], "Si92": [3.4, 1.16, 8.24], "Si93": [4.08, 9.84, 4.34], "Si94": [0.16, 4.71, 7.44], "Si95": [0.42, 7.02, 5.6], "Si96": [2.19, 9.13, 6.43], "Si97": [6.04, 4.7, 7.55], "Si98": [2.03, 2.91, 6.14], "Si99": [2.28, 10.51, 0.27], "Si100": [2.82, 5.51, 4.44], "Si101": [0.88, 1.87, 9.71], "Si102": [1.08, 6.67, 1.13], "Si103": [9.5, 8.98, 8.13], "Si104": [6.31, 7.25, 9.37], "Si105": [10.78, 8.97, 1.37], "Si106": [2.92, 0.9, 2.57], "Si107": [7.98, 2.14, 0.44], "Si108": [8.48, 7.16, 4.46], "Si109": [6.6, 3.36, 4.82], "Y110": [6.09, 1.53, 8.98]}}, "gap_in_hse06_ev": 4.27, "gap_in_r2scan_ev": 3.34, "levels": [{"charges": "0/−1", "above_valence_edge_in_hse06_ev": 0.64, "below_conduction_edge_in_hse06_ev": 3.63, "above_valence_edge_in_r2scan_ev": 0.16, "notes_on_hse06": ["Here the spin changes on the atoms beside the Y, and hardly on the Y itself."]}], "vertical_levels": [{"from_charge": "0", "to_charge": "−1", "above_valence_edge_in_hse06_ev": 1.74, "below_conduction_edge_in_hse06_ev": 2.53}], "states_in_hse06": [{"charge": "0", "unpaired_electrons": 1, "carriers": "on or beside the defect", "lowest_of_the_charges_tried_at_fermi_levels": "below 0.64 eV", "formation_energy_in_r2scan_ev": 1.52, "bonds_of_the_added_Y": "O at 2.19, O at 2.21, O at 2.23, O at 2.28, N at 2.29, N at 2.49 Å", "atoms_with_most_spin": [{"atom": "N39", "spin": 0.75, "from_the_added_atom_angstrom": 2.3, "bonds": "Si at 1.78, Hf at 2.23, Y at 2.29, Hf at 2.35 Å"}], "other_minima": [{"uncorrected_energy_over_this_in_hse06_ev": -0.29, "unpaired_electrons": 1, "carriers": "some trapped elsewhere in the film"}], "unpaired_electrons_tried_in_either_method": [1], "starts": {"HSE06": 4, "r²SCAN": 8}, "largest_force_ev_per_angstrom": 0.018, "relaxed_positions_of_atoms_that_moved_over_0.15_angstrom": {"N30": [4.43, 11.28, 8.21], "N39": [8.29, 1.15, 8.86], "O66": [4.65, 4.39, 8.05], "O67": [5.88, 1.97, 5.3], "O72": [7.11, 3.54, 8.18], "O84": [3.97, 2.13, 9.36], "Y110": [6.05, 1.62, 8.81]}}, {"charge": "−1", "unpaired_electrons": 0, "lowest_of_the_charges_tried_at_fermi_levels": "above 0.64 eV", "formation_energy_in_r2scan_ev": 1.68, "correction_included_in_hse06_ev": 0.23, "bonds_of_the_added_Y": "O at 2.23, N at 2.23, O at 2.24, O at 2.27, O at 2.27, N at 2.51, O at 3.01 Å", "unpaired_electrons_tried_in_either_method": [0], "starts": {"HSE06": 1, "r²SCAN": 6}, "largest_force_ev_per_angstrom": 0.025, "relaxed_positions_of_atoms_that_moved_over_0.15_angstrom": {"Hf14": [4.49, 0.64, 5.7], "N30": [4.42, 11.27, 8.2], "N39": [8.28, 1.13, 8.94], "O50": [7.18, -0.25, 6.66], "O66": [4.63, 4.44, 8.02], "O67": [5.85, 1.99, 5.33], "O72": [7.09, 3.57, 8.17], "Y110": [6.1, 1.61, 8.76]}}]}